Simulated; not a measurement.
{"formula": "MgBeSe2", "space_group": "I-42d", "property": "Seebeck coefficient against doping and temperature", "of": {"carriers": "electrons"}, "method": {"name": "Boltzmann equation at a constant relaxation time, on r²SCAN's bands with spin–orbit coupling", "program": "The DFT code and BoltzTraP2 26.3.1", "known_error": "In our only tests with gaps over 1 eV in r²SCAN, on three oxides and TiCoSb, whose gaps reach 2.2 eV, it fell short of all 14 measured coefficients, typically by a third."}, "notes": ["BoltzTraP2 interpolated the bands from 142 k-points that symmetry leaves distinct, and misses further points near the edges by about 1 meV.", "Each mass is that of one parabolic band with as many electrons and the same conductivity or Seebeck coefficient.", "The values without an axis are for grains of all orientations side by side.", "While one sign of carrier conducts, the coefficient depends on how the relaxation time changes with energy, and not on its length. The second set of values has scattering in proportion to the density of states, which in doped crystals missed measurements by more, nearly always falling short, and sometimes had the wrong sign.", "Doping only moves the Fermi level in the static crystal's bands, which is crude at 10²¹ per cm³. Phonon drag and polarons are left out, and whether the crystal can be so doped or so heated isn't calculated.", "The remaining notes are on the crystal's structure and ground state.", "The gap in r²SCAN is typically 20 to 30% too narrow, by our tests."], "caution": "Some of these results are doubtful; see the notes after them.", "values": {"net_doping_per_cm3": [1e+18, 1e+19, 1e+20, 1e+21], "seebeck_coefficient_microvolt_per_K": {"300 K": [-372, -185, -55, null], "600 K": [-464, -270, -108, null], "900 K": [-528, -332, -164, null]}, "seebeck_coefficient_with_scattering_by_density_of_states_microvolt_per_K": {"300 K": [-323, -144, -33, null], "600 K": [-413, -221, -64, null], "900 K": [-463, -268, -92, null]}, "seebeck_coefficient_by_axis_microvolt_per_K": {"a": {"300 K": [-372, -184, -54, null], "600 K": [-462, -268, -106, null], "900 K": [-524, -328, -158, null]}, "c": {"300 K": [-374, -186, -56, null], "600 K": [-468, -274, -115, null], "900 K": [-538, -343, -179, null]}}, "conductivity_over_relaxation_time_1e18_per_ohm_m_s": {"300 K": [0.072, 0.71, 6.8, null], "600 K": [0.07, 0.7, 6.7, null], "900 K": [0.068, 0.68, 6.5, null]}, "conductivity_over_relaxation_time_by_axis_1e18_per_ohm_m_s": {"a": {"300 K": [0.079, 0.79, 7.4, null], "600 K": [0.077, 0.76, 7.2, null], "900 K": [0.073, 0.73, 6.9, null]}, "c": {"300 K": [0.057, 0.57, 5.6, null], "600 K": [0.057, 0.56, 5.6, null], "900 K": [0.057, 0.57, 5.7, null]}}, "fermi_level_above_the_conduction_band_bottom_eV": {"300 K": [-0.04, 0.03, 0.19, null], "600 K": [-0.15, -0.02, 0.18, null], "900 K": [-0.27, -0.09, 0.15, null]}, "conductivity_mass_in_electron_masses": {"300 K": [0.39, 0.39, 0.42, null], "600 K": [0.4, 0.4, 0.42, null], "900 K": [0.42, 0.42, 0.43, null]}, "seebeck_mass_in_electron_masses": {"300 K": [0.39, 0.39, 0.4, null], "600 K": [0.4, 0.4, 0.43, null], "900 K": [0.44, 0.44, 0.5, null]}, "highest_power_factor_over_relaxation_time_1e10_W_per_m_K2_s": {"300 K": 6.4, "600 K": 21, "900 K": 40}, "doping_at_that_power_factor_per_cm3": {"300 K": 6e+20, "600 K": 7e+20, "900 K": 7e+20}, "seebeck_coefficient_at_that_power_factor_microvolt_per_K": {"300 K": -41, "600 K": -73, "900 K": -97}, "with_a_coefficient_of_at_least_100_microvolt_per_K": {"highest_power_factor_over_relaxation_time_1e10_W_per_m_K2_s": {"300 K": 2.6, "600 K": 7.9, "900 K": 39}, "doping_at_that_power_factor_per_cm3": {"300 K": 2e+19, "600 K": 1e+20, "900 K": 7e+20}, "seebeck_coefficient_at_that_power_factor_microvolt_per_K": {"300 K": -131, "600 K": -101, "900 K": -101}}, "gap_of_these_bands_eV": 3.15}, "structure": {"cell": {"a": 5.644, "c": 10.715}, "sites": [["Mg", "4a", 0, 0, 0], ["Be", "4b", 0, 0, 0.5], ["Se", "8d", 0.2962, 0.25, 0.125]], "relaxed_in": "r²SCAN", "starting_structure": "a calculated one from the Alexandria database"}, "ground_state": {"method": "r²SCAN", "program": "dft", "energy_above_hull_meV_per_atom": 44, "magnetic_order": "none"}, "notes_on_the_results": {"notes": ["The bands have a gap of 3.15 eV, against a gap of 3.26 eV without spin–orbit coupling.", "Within 0.3 eV of their bottom, the conduction bands have minima at Γ (one valley).", "A null Seebeck coefficient at one doping is where the Fermi level would lie over 0.5 eV beyond the gap, which wasn't calculated.", "The highest power factor is sought among the dopings of 10¹⁷ to 10²¹ per cm³ that give the coefficient the carriers' own sign, and leave the Fermi level within 0.5 eV of the gap. At 300, 600 and 900 K it is still rising at one of those limits. At 300, 600 and 900 K its coefficient is under 100 μV/K in size, so the carriers' own conduction of heat would leave a poor thermoelectric."]}, "run_times": {"this_property": ["r²SCAN+SOC single point with band energies, 3 runs (8 atoms, 75 k-points): from 10 s (bands at 30 k-points) to 17 s (bands at 61 k-points) on 16 vCPUs (AMD EPYC), summing to 43 s.", "BoltzTraP2, band interpolation and Boltzmann transport (8 atoms, 16 bands, 142 irreducible k-points): 7 s on 4 vCPUs (AMD EPYC).", "BoltzTraP2, band interpolation and search for valleys (8 atoms, 16 bands, 142 irreducible k-points): 3 s on 4 vCPUs (AMD EPYC).", "Together these used 12 vCPU-minutes."]}}